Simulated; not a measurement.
{"formula": "YRhTe", "space_group": "F-43m", "property": "band gap under pressure", "method": {"name": "r²SCAN, from cells of slightly less and more volume with the shape and atoms relaxed, at 0 K", "program": "dft", "known_error": "In our tests of r²SCAN on nine mostly stiff crystals without moments, the gap's dE/d ln V was on average 1.0 eV from the measured one and its dE/dP 7 meV per GPa, though a soft crystal's error per GPa can be many times that."}, "notes": ["The slopes leave out spin–orbit coupling, which can change them."], "caution": "The crystal's structure or ground state is in some doubt; see the notes after the results.", "values": {"gap_slope_with_pressure_meV_per_GPa": 62.9, "gap_slope_with_log_volume_eV": -6.66, "least_direct_gap_slope_with_log_volume_eV": -6.66, "hydrostatic_bulk_modulus_GPa": 106}, "structure": {"cell": {"a": 6.501}, "sites": [["Y", "4a", 0, 0, 0], ["Rh", "4c", 0.25, 0.25, 0.25], ["Te", "4b", 0.5, 0.5, 0.5]], "relaxed_in": "r²SCAN", "starting_structure": "a calculated one from the Alexandria database"}, "ground_state": {"method": "r²SCAN", "program": "dft", "energy_above_hull_meV_per_atom": 0, "band_gap_eV": 0.61, "band_gap_with_spin_orbit_eV": 0.54, "magnetic_order": "none"}, "notes_on_the_results": {"notes": ["With 2% less and more volume (steps of 0.02 in ln V), and the shape and atoms relaxed, the pressure changes by +2.22 and −2.02 GPa, which is a bulk modulus of 106 GPa.", "The r²SCAN gap changes by +136 meV when squeezed and by −130 meV when stretched, so dE/d ln V is −6.66 eV and dE/dP is 62.9 meV per GPa.", "The gap stays direct, so the least direct gap has nearly the same slope.", "The remaining notes are on the crystal's structure and ground state.", "Without spin–orbit coupling, a narrow gap in r²SCAN of a compound of Sb, Te, Hg or Tl can be too wide as well as too narrow."]}, "run_times": {"this_property": ["r²SCAN relaxation in a fixed cell, 3 runs (3 atoms, 8×8×8 k-mesh, 1 step): 6 to 8 s each on 4 vCPUs (AMD EPYC), summing to 21 s.", "r²SCAN single point with band energies, 3 runs (3 atoms, 7×7×7 k-mesh, bands at 32 k-points): 6 to 7 s each on 4 vCPUs (AMD EPYC), summing to 20 s.", "Together these used 2.7 vCPU-minutes."]}}